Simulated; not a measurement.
{"formula": "CaGa2O4", "space_group": "Pna2_1", "property": "refractive index and optical absorption", "method": {"name": "r²SCAN by independent particles, moved to HSE06's gap, without excitons, local fields, phonons or spin–orbit coupling", "program": "dft", "known_error": "In our tests on 54 crystals with direct gaps over 1.2 eV, it missed the refractive index measured below the gap by 3% on average, while Abbe numbers were about a quarter too high, and absorption near the edge was often only half the measured."}, "notes": ["The remaining notes are on the crystal's structure and ground state.", "The gap in r²SCAN is typically 20 to 30% too narrow, by our tests."], "structure": {"cell": {"a": 10.329, "b": 7.727, "c": 9.133}, "sites": [["Ca", "4a", 0.1144, 0.0027, 0], ["Ca", "4a", 0.1796, 0.4933, 0.0482], ["Ga", "4a", 0.094, 0.6853, 0.6717], ["Ga", "4a", 0.1166, 0.2838, 0.6729], ["Ga", "4a", 0.129, 0.6917, 0.3448], ["Ga", "4a", 0.1517, 0.2399, 0.3458], ["O", "4a", 0.0314, 0.4764, 0.6081], ["O", "4a", 0.0423, 0.2404, 0.8529], ["O", "4a", 0.047, 0.1729, 0.1944], ["O", "4a", 0.0921, 0.1338, 0.5157], ["O", "4a", 0.1798, 0.6578, 0.8443], ["O", "4a", 0.1974, 0.4706, 0.3193], ["O", "4a", 0.2058, 0.7455, 0.5223], ["O", "4a", 0.2037, 0.7946, 0.1789]], "relaxed_in": "r²SCAN", "starting_structure": "a measured one from the Crystallography Open Database"}, "values": {"refractive_index_at_long_wavelengths": 1.77, "electronic_permittivity": 3.12, "refractive_index_at_589_nm": 1.79, "refractive_index_at_589_nm_by_polarisation": {"along a": 1.8, "along b": 1.77, "along c": 1.8}, "birefringence_at_long_wavelengths": 0.027, "birefringence_at_589_nm": 0.028, "abbe_number": 42, "onset_of_direct_absorption_at_1_per_μm_eV": 4.89, "onset_above_band_gap_eV": 0.02, "onset_of_direct_absorption_at_10_per_μm_eV": 5.49, "direct_absorption_at_589_nm_per_μm": 0, "efficiency_of_an_ideal_solar_cell_0.5_μm_thick_by_direct_absorption_percent": 0.0}, "measured": ["Measured on Ca(GaO2)2 (phase not stated): refractive index 1.778 (at 589 nm, greatest principal value).", "Measured on Ca(GaO2)2 (phase not stated): refractive index 1.751 (at 589 nm, least principal value)."], "ground_state": {"method": "r²SCAN", "program": "dft", "energy_above_hull_meV_per_atom": 0, "magnetic_order": "none"}, "notes_on_the_results": {"notes": ["Every transition is moved up by 1.10 eV, which makes the least direct gap 4.87 eV, as in HSE06. That is also its band gap.", "The transition across r²SCAN's least direct gap, at Γ, is allowed: its Kane energy 2|p|²/m is 3.99 eV, as a mean over polarisations (0.00 along a, 6.1 along b and 5.9 along c). That is summed over the 3 transitions within about 0.03 eV of the lowest. Another strong transition lies only 0.07 eV higher, and isn't counted.", "The polarisations' onsets lie close together: their spread, from where one reaches 1 per μm to where all do, is 0.07 eV.", "Up to 12 eV, the mean ε₂, smoothed, has a peak of 3.5 at 9.7 eV.", "The onsets share the error of HSE06's gap. In our tests on crystals other than halides to which it gave 4 to 6 eV, HSE06 missed 14 measured band gaps by 0.4 eV on average, nearly always too narrow, and 28 edges of absorption by as much, either way."]}, "run_times": {"this_property": ["HSE06 single point (56 atoms, 8 k-points): 54 s on 32 vCPUs (Intel Xeon).", "r²SCAN single point with independent-particle optics, 2 runs (56 atoms, 24 k-points): 65 s (1 k-point for the optics, 133 empty bands) and 21 min (199 empty bands) on 16 vCPUs (AMD EPYC).", "Together these used 6.4 vCPU-hours."]}}